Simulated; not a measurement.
{"molecule": "SbBr2(NH2)", "what": "The cross section and rate for the ionisation of amidodibromoantimony by electrons, with its polarisability, in the gas", "formula": "H2Br2NSb", "ligands": {"NH2": "amido"}, "about": "Each species is calculated as one molecule in vacuum, in its lowest form found. Molecules are chosen to fill series, and some have never been made.", "series": ["The ions of MBr2(NH2), in the gas", "The ions of SbBr2X, in the gas", "The ions of SbBr₃₋ₙ(NH2)ₙ, in the gas"], "method": {"structure": "The lowest form found of the neutral, a singlet, from starts that the learned potential OrbMol-v2 proposed. It was relaxed in ωB97X-D3(BJ), in PySCF.", "cross_section": "The binary-encounter-Bethe (BEB) model of Kim and Rudd (Phys. Rev. A 50, 3954), a formula with no fitted constant, on the binding and kinetic energies of Hartree–Fock orbitals from PySCF 2.15.1. Those are in def2-TZVP. The level with the largest share (92%) of the orbital that ωB97X-D3(BJ)'s ion lacks is moved to ωB97M-V's vertical ionisation energy, as is any that lies above that, and the others keep Hartree–Fock's energies, which are often too deep. The rates depend strongly on those levels, so they're rougher than the peak. It's the total over all the ions that a collision gives, but leaves out excitation followed by autoionisation. Orbitals of like energies are listed together. Atoms beyond Ne have that basis uncontracted, and SBKJC core potentials, after Huo and Kim (Chem. Phys. Lett. 319, 576). Ionisation from those cores is left out.", "on_G₀W₀'s_levels": "The same sum, on ωB97X-D3(BJ)'s orbitals in that basis, with their binding energies from PySCF's G₀W₀ (density-fitted, by analytic continuation), and with no level moved. Each estimates a band of the photoelectron spectrum, without spin–orbit coupling, though beyond about 20 eV a real band often breaks up into satellites. Levels that DFT puts deeper than 40 eV only keep DFT's energies, and are marked so. A level's make-up is Löwdin's, in the free atoms' orbitals.", "dipole_and_polarisability": "ωB97M-V without its VV10 term, in PySCF, with all electrons in x2c-TZVPPall and diffuse functions. The polarisability is the electronic part alone, from the dipole in small static fields."}, "checks_against_measurements": ["On 13 measured peak cross sections of main-group molecules (etchants, CO2 and halides of Si, Ga, Ge and Sn), BEB on Hartree–Fock's levels is off by a mean of 1.54 Å² (20.6%), and it misses the limits that were set beforehand (20% in values, 50% in their differences, and 85% of those with the right sign). Its mean signed error is -9.8%, and its largest is 3.71 Å². Its differences between related molecules are 38% off, and 10 of the 11 that are clearly not zero have the right sign. On those 13, BEB on G₀W₀'s levels is off by 22.7%, and misses the limits too. On 7 more (alcohols, oxides of nitrogen and C2H2), which are too few to judge, the two are off by 12.5% and 20.6%, or 16.1% and 19.5% with a rough value for SiMe4.", "The rates, and the cross sections away from the peak, aren't checked.", "On 240 measured photoelectron bands up to 20 eV, of 50 small closed-shell molecules with no metal (matched in order), G₀W₀ is off by a mean of 0.24 eV (1.6%) and at most 1.0 eV, which passes the limit of 3% that was set beforehand. On 58 measured first bands of closed shells, many with heavy atoms, G₀W₀ is off by a mean of 0.15 eV (1.3%) and at most 0.5 eV, which passes the limit of 3% that was set beforehand. Radicals' aren't checked.", "On 16 measured polarisabilities (of hydrides, halides, three metallocenes and OsO4), ωB97M-V is off by a mean of 0.31 Å³ (3.6%), which passes the limit of 6% that was set beforehand, as do its trends. It had no case like this one, so this counts as unchecked."], "vertical_ionisation_energy_eV": {"ωB97M-V": 9.8, "PBE0-D3(BJ)": 9.59, "r²SCAN-D4": 9.41, "B2GP-PLYP-D3(BJ)": 9.74, "CCSD(T)": 9.79}, "Hartree–Fock_orbitals_[binding_eV,kinetic_eV,electrons]": [[10.1, 17.8, 2, "moved to the ionisation energy"], [11.0, 19.8, 2], [11.1, 25.8, 2], [11.6, 19.6, 2], [12.0, 23.9, 2], [12.5, 17.4, 2], [13.5, 19.7, 2], [14.9, 27.4, 2], [18.3, 34.6, 2], [19.8, 17.6, 2], [27.7, 13.3, 2], [28.3, 13.5, 2], [31.4, 46.1, 2], [423.7, 601.9, 2]], "BEB_cross_section_Å²": {"10 eV": 0.0361, "12 eV": 0.71, "15 eV": 3.01, "20 eV": 6.59, "30 eV": 11.0, "50 eV": 14.1, "70 eV": 14.3, "100 eV": 13.5, "200 eV": 10.1, "500 eV": 5.71, "1000 eV": 3.4}, "its_peak": {"eV": 63, "Å²": 14.4}, "BEB_rate_coefficient_for_Maxwellian_electrons_m³_per_s": {"kT = 2 eV": {"value": 4.5e-16, "with_the_methods'_highest_and_lowest_ionisation_energies": [4.5e-16, 5e-16]}, "kT = 3 eV": {"value": 3.7e-15, "with_the_methods'_highest_and_lowest_ionisation_energies": [3.7e-15, 4e-15]}, "kT = 5 eV": {"value": 2.3e-14, "with_the_methods'_highest_and_lowest_ionisation_energies": [2.3e-14, 2.4e-14]}, "kT = 10 eV": {"value": 1.1e-13, "with_the_methods'_highest_and_lowest_ionisation_energies": [1.1e-13, 1.2e-13]}}, "on_G₀W₀'s_levels": {"G₀W₀_levels_[binding_eV,kinetic_eV,electrons,make-up]": [[9.9, 19.1, 2, "55% Br 4p, 22% Sb 5p"], [10.2, 32.0, 2, "49% Br 4p, 49% N 2p"], [10.4, 19.8, 2, "96% Br 4p"], [10.9, 19.9, 2, "91% Br 4p"], [11.2, 22.1, 2, "78% Br 4p"], [11.8, 16.4, 2, "65% Br 4p, 22% Sb 5p"], [12.7, 18.4, 2, "63% Br 4p, 22% Sb 5p"], [13.9, 27.7, 2, "41% N 2p, 26% Br 4p"], [17.1, 35.0, 2, "64% N 2p, 30% H 1s"], [18.2, 17.1, 2, "48% Sb 5s, 22% N 2p"], [23.8, 13.5, 2, "92% Br 4s"], [24.3, 15.6, 2, "79% Br 4s"], [27.1, 44.5, 2, "56% N 2s, 25% H 1s"], [392.4, 601.4, 2, "100% N 1s", "DFT's"]], "BEB_cross_section_Å²": {"10 eV": 0.0153, "12 eV": 1.14, "15 eV": 3.88, "20 eV": 7.82, "30 eV": 12.6, "50 eV": 15.8, "70 eV": 15.9, "100 eV": 14.8, "200 eV": 11.1, "500 eV": 6.2, "1000 eV": 3.68}, "its_peak": {"eV": 61, "Å²": 16.0}, "BEB_rate_coefficient_for_Maxwellian_electrons_m³_per_s": {"kT = 2 eV": 6e-16, "kT = 3 eV": 4.7e-15, "kT = 5 eV": 2.8e-14, "kT = 10 eV": 1.3e-13}, "agreement": "Its first level, at 9.91 eV, is within 1% of ωB97M-V's vertical ionisation energy without its spin–orbit shift. Its peak is 11% above that on Hartree–Fock's levels, and its rate at kT = 3 eV is 27% above theirs."}, "in_ωB97M-V": {"dipole_moment_D": 2.41, "mean_polarisability_Å³": 14.2}, "atoms_in_ωB97X-D3(BJ)_Å": "Sb 0.000 0.000 0.000; Br 1.042 -2.073 0.940; Br 1.755 1.569 0.759; N -1.237 0.493 1.482; H -0.796 0.595 2.387; H -2.057 -0.096 1.565", "run_times": ["ωB97X-D3(BJ) relaxations of a neutral species, with its vibrations, and its single points in four functionals and with spin–orbit coupling, and its ions at that structure, its Hartree–Fock orbitals and its dipole in small fields, in PySCF (6 atoms): 1,022 s on 4 vCPUs (AMD EPYC).", "ωB97X-D3(BJ) single points of a neutral and its cation, with the neutral's Hartree–Fock orbitals and G0W0 levels, in PySCF (6 atoms): 90 s on 4 vCPUs (Intel Xeon)."]}